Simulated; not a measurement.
{"formula": "Ba2LuOsO6", "space_group": "Fm-3m", "property": "effective masses", "method": {"name": "r²SCAN without spin–orbit coupling or phonons, as the bare bands' conductivity masses, averaged over each edge's carriers at 300 K", "program": "The DFT code and BoltzTraP2 26.3.1", "known_error": "We have no test on magnets, whose masses depend strongly on the functional."}, "notes": ["The distance to the next band is the least at one k-point, among the states within 0.1 eV of the edge.", "The masses are averaged over magnetic domains.", "Spin–orbit coupling on its heavy atoms can change the masses markedly.", "r²SCAN puts lutetium's filled 4f level too high, so it may form the valence top here or mix into it, where a real crystal's doesn't.", "The moments are held in their order, which a real crystal may have lost at 300 K. Another order, even of nearly the same energy, can halve or double a heavy mass.", "The remaining notes are on the crystal's structure and ground state.", "The magnetic orders were compared without spin–orbit coupling, which is strong on Os, and can change which is lowest.", "r²SCAN can choose the wrong magnetic order, or give one to a crystal that really has none."], "caution": "Some of these results are doubtful; see the notes after them.", "values": {"electron_mass_mₑ": 0.75, "electron_density_of_states_mass_mₑ": 1.5, "effective_density_of_conduction_states_at_300_K_per_cm3": 4.6e+19, "distance_to_the_next_conduction_band_of_its_spin_eV": 0.62, "hole_mass_mₑ": 2.3, "hole_density_of_states_mass_mₑ": 3.5, "effective_density_of_valence_states_at_300_K_per_cm3": 1.6e+20, "distance_to_the_next_valence_band_of_its_spin_eV": 0.3}, "structure": {"cell": {"a": 8.3}, "sites": [["Ba", "8c", 0.25, 0.25, 0.25], ["Lu", "4a", 0, 0, 0], ["Os", "4b", 0.5, 0.5, 0.5], ["O", "24e", 0.2629, 0, 0]], "relaxed_in": "r²SCAN", "starting_structure": "a calculated one from the Alexandria database"}, "ground_state": {"method": "r²SCAN", "program": "dft", "energy_above_hull_meV_per_atom": 0, "magnetic_order": "antiferromagnetic"}, "notes_on_the_results": {"notes": ["The gap of these bands, 0.71 eV, is well under HSE06's, 1.90, so their edges may be other states than the real ones, or have other shapes.", "The magnetic cell is twice as large as the crystal's primitive cell. That folds the bands, so the next band can be the same one, brought from another wavevector.", "The remaining notes are on the crystal's structure and ground state.", "Without a U, the gap in r²SCAN of a compound with moments on an open d shell can be several times too narrow."]}, "run_times": {"this_property": ["r²SCAN single point with band energies, 5 runs (20 atoms, 150 k-points, spin-polarised): from 21 s (bands at 30 k-points) to 78 s (bands at 320 k-points) on 16 vCPUs, summing to 3.9 min.", "BoltzTraP2, band interpolation and Boltzmann transport (20 atoms, 8 bands, 327 irreducible k-points): 4 s on 4 vCPUs (AMD EPYC).", "Together these used 63 vCPU-minutes."]}}